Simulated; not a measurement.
{"formula": "Sc4Co3Ir", "space_group": "Pmmm", "property": "altermagnetism and spin splitting", "method": {"name": "r²SCAN", "program": "dft", "known_error": "Its classing of a given order agreed with a second analysis for all 137 antiferromagnets in our tests, so it is as sure as the calculated order and structure."}, "notes": ["The values leave out spin–orbit coupling.", "The remaining notes are on the crystal's structure and ground state.", "r²SCAN puts the magnetic metals Cr, Fe and Co too low in energy beside many of their compounds, so one that has been made can seem unstable, most of all where that element is among its competing phases.", "r²SCAN can give a metal moments that are too large, or that the real one lacks, and can choose the wrong order."], "caution": "The crystal's structure or ground state is in some doubt; see the notes after the results.", "structure": {"cell": {"a": 3.169, "b": 4.47, "c": 8.941}, "sites": [["Sc", "1a", 0, 0, 0], ["Sc", "1c", 0, 0, 0.5], ["Sc", "2r", 0, 0.5, 0.2462], ["Co", "1f", 0.5, 0.5, 0], ["Co", "2s", 0.5, 0, 0.2487], ["Ir", "1h", 0.5, 0.5, 0.5]], "relaxed_in": "r²SCAN", "starting_structure": "a calculated one from the Alexandria database"}, "values": {"is_altermagnet": false, "largest_spin_moment_within_a_sphere_μB": 1.24}, "ground_state": {"method": "r²SCAN", "program": "dft", "energy_above_hull_meV_per_atom": 12, "magnetic_order": "antiferromagnetic"}, "notes_on_the_results": {"notes": ["In the calculated order, spins are opposed in half of the Co1–Co2 pairs at 3.15 Å and in none of the Co1–Co1 pairs at 3.17 Å. An element's sites are numbered as they come in the structure. The real crystal's pattern can be another.", "It isn't an altermagnet, since a translation takes one spin's atoms to the other's, which makes the two spins' bands the same at every k-point. None of the orders that were searched is one.", "The remaining notes are on the crystal's structure and ground state.", "In its magnetic order, a distortion strains the crystal by up to 1.0% and shifts atoms by up to 0.02 Å, which is averaged out in the structure that is given."]}}